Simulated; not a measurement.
{"formula": "Ca2Cu2Si", "space_group": "C2/c", "property": "relaxed structure and formation energy", "method": {"name": "r²SCAN", "program": "dft", "known_error": "On alloys and other crystals with few anions or none in our tests, it missed measured formation enthalpies by 0.05 eV per atom and volumes by 1.5% on average. Its competing phases and elements may have used any of our builds. Put on one zero, their energies agreed within 0.13 meV per atom in nine of ten, but about one magnetic run in fifty ended in another state."}, "notes": ["A learned potential took the relaxation's first steps, and DFT finished it. No distortion of lower symmetry was looked for, except any that an order of spins or orbitals brings, so the crystal may be unstable against one.", "The hull is built from a list of measured and predicted phases of these elements, in the same method. Most of those were relaxed by a learned potential and then loosely by DFT, which in a few left the potential's cell as it was.", "In our tests the cohesive energies of 22 transition metals missed by 0.4 eV per atom on average, and a compound carries its elements' errors in proportion.", "The states at the Fermi level are averaged over about 0.1 eV.", "The formation energy is relative to fcc Ca, fcc Cu and diamond Si.", "Our list of phases has no other structure of this formula, so none was compared."], "structure": {"cell": {"a": 9.236, "b": 5.514, "c": 7.836, "beta": 102.12}, "sites": [["Ca", "8f", 0.1535, 0.1235, 0.1558], ["Cu", "8f", 0.1246, 0.3745, 0.5015], ["Si", "4e", 0, 0.6254, 0.25]], "relaxed_in": "r²SCAN", "before_relaxation": {"source": "a calculated one from the Alexandria database", "space_group": "C2/c", "cell": {"a": 9.354, "b": 5.559, "c": 7.846, "beta": 102.36}, "sites": [["Ca", "8f", 0.1532, 0.1236, 0.1556], ["Cu", "8f", 0.1253, 0.3743, 0.5003], ["Si", "4e", 0, 0.6289, 0.25]]}}, "values": {"formation_energy_eV_per_atom": -0.325, "energy_above_hull_meV_per_atom": 27, "cohesive_energy_eV_per_atom": 3.65, "band_gap_eV": 0.0, "states_at_fermi_level_per_eV_per_atom": 0.25, "unenhanced_sommerfeld_coefficient_mJ_per_K2_per_mol_of_atoms": 0.59, "density_g_per_cm3": 4.01, "volume_Å3_per_atom": 19.51, "magnetic_order": "none", "dimensions_of_bonding": 3, "is_polar": false, "nearest_neighbours_Å": {"Cu–Si": 2.46, "Ca–Cu": 2.94}, "neighbours": {"Ca": "6 Cu at 2.94 to 3.10 Å, 4 Si at 3.13 to 3.48 Å and 5 Ca at 3.44 to 3.60 Å", "Cu": "2 Si at 2.46 and 2.48 Å, 2 Cu at 2.68 and 2.70 Å and 6 Ca at 2.94 to 3.10 Å", "Si": "4 Cu (2 at 2.46 and 2 at 2.48 Å) and 8 Ca at 3.13 to 3.48 Å [distorted icosahedron]"}, "lowest_mixture_of_other_formulas": [{"formula": "Ca3Cu2Si2", "space_group": "Pbcm", "share_of_atoms": 0.4, "formation_energy_eV_per_atom": -0.43, "structure_is_by_analogy": true}, {"formula": "CaCu5", "space_group": "P6/mmm", "share_of_atoms": 0.343, "formation_energy_eV_per_atom": -0.115, "structure_is_from": "the Materials Project"}, {"formula": "Ca2Si", "space_group": "Pnma", "share_of_atoms": 0.257, "formation_energy_eV_per_atom": -0.544, "structure_is_from": "the Materials Project"}], "energy_above_that_mixture_meV_per_atom": 27}, "notes_on_the_results": {"notes": ["The relaxed crystal is itself among the listed phases, one from Alexandria.", "No lower state came from starting with parallel spins.", "It has no gap, as the valence and conduction bands overlap, by at least 0.37 eV."]}, "run_times": {"relaxation_and_ground_state": ["The learned potential PET-MAD, first guess at the structure, which DFT may not use (10 atoms): 15 s on 4 vCPUs (Intel Xeon).", "r²SCAN single point, 2 runs (10 atoms): 13 s (192 k-points, light settings) and 16 s (48 k-points, spin-polarised) on 4 vCPUs (AMD EPYC).", "r²SCAN single point, 3 runs (10 atoms): from 10 s (192 k-points, spin-polarised, light settings) to 13 s (486 k-points) on 16 vCPUs (AMD EPYC), summing to 34 s.", "r²SCAN relaxation (10 atoms, 196 k-points, 6 steps): 14 s on 16 vCPUs (AMD EPYC).", "r²SCAN single point with band energies, 2 runs (10 atoms, 240 k-points): 19 s (bands at 297 k-points) and 37 s (bands at 1,086 k-points) on 16 vCPUs (AMD EPYC).", "r²SCAN single point with band energies, 2 runs (10 atoms, 240 k-points): 22 s (bands at 23 k-points) and 22 s (bands at 15 k-points) on 4 vCPUs (AMD EPYC).", "Together these used 34 vCPU-minutes."]}}